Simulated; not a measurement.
{"formula": "SrTaO2N", "space_group": "Cc", "property": "effective masses", "method": {"name": "r²SCAN without spin–orbit coupling or phonons, as the bare bands' conductivity masses, averaged over each edge's carriers at 300 K", "program": "The DFT code and BoltzTraP2 26.3.1", "known_error": "In our tests against HSE06 with spin–orbit coupling, r²SCAN's mean masses were 8% off for the electrons of 12 semiconductors and 13% off for the holes of nine, which were mostly too light."}, "notes": ["A carrier's mass is the harmonic mean over directions.", "The distance to the next band is the least at one k-point, among the states within 0.1 eV of the edge.", "Spin–orbit coupling on its heavy atoms can change the masses markedly.", "Coordinates of k are in the reciprocal axes of the conventional cell.", "The remaining notes are on the crystal's structure and ground state.", "The gap in r²SCAN is typically 20 to 30% too narrow, by our tests."], "caution": "Some of these results are doubtful; see the notes after them.", "structure": {"cell": {"a": 9.792, "b": 5.763, "c": 5.744, "beta": 125.68}, "sites": [["Sr", "4a", 0, 0.2493, 0], ["Ta", "4a", 0.2479, 0.2666, 0.7511], ["O", "4a", 0.2151, 0.0046, 0.4352], ["O", "4a", 0.4929, 0.1993, 0.971], ["N", "4a", 0.267, 0.4959, 0.0048]], "relaxed_in": "r²SCAN", "starting_structure": "a calculated one from the Open Quantum Materials Database"}, "values": {"electron_mass_mₑ": 0.58, "electron_masses_by_direction_mₑ": {"at 2° from the normal to the bc plane": 0.42, "at 2° from c": 0.6, "along b": 0.9}, "electron_density_of_states_mass_mₑ": 0.58, "effective_density_of_conduction_states_at_300_K_per_cm3": 1.1e+19, "conduction_bottom_at": "Γ", "distance_to_the_next_conduction_band_eV": 0.07, "hole_mass_mₑ": 0.88, "hole_masses_by_direction_mₑ": {"along c": 0.35, "along b": 1.9, "normal to the bc plane": 20}, "hole_density_of_states_mass_mₑ": 2.7, "effective_density_of_valence_states_at_300_K_per_cm3": 1.1e+20, "valence_top_at": "Γ", "distance_to_the_next_valence_band_eV": 0.7}, "ground_state": {"method": "r²SCAN", "program": "dft", "energy_above_hull_meV_per_atom": 0, "magnetic_order": "none"}, "notes_on_the_results": {"notes": ["With spin–orbit coupling the valence top is at a point near k = (0.17, 0, 0), so the holes' masses may differ from these.", "The remaining notes are on the crystal's structure and ground state.", "The crystal's relaxation began in space group P1 with 10 atoms in the primitive cell, and ended within 0.03 Å of the higher symmetry of space group Cc."]}, "run_times": {"this_property": ["r²SCAN single point with band energies, 5 runs (10 atoms, 4×4×4 k-mesh): from 11 s (bands at 226 k-points) to 15 s (bands at 320 k-points) on 16 vCPUs (AMD EPYC), summing to 67 s.", "r²SCAN single point with band energies (10 atoms, 4×4×4 k-mesh, bands at 1 k-point): 10 s on 4 vCPUs (AMD EPYC).", "BoltzTraP2, band interpolation and Boltzmann transport (10 atoms, 4 bands, 762 irreducible k-points): 13 s on 4 vCPUs (AMD EPYC).", "Together these used 19 vCPU-minutes."]}}